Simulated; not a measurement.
{"formula": "Ni2Ge", "space_group": "P6_3/mmc", "property": "optical response and colour of a metal", "method": {"name": "r²SCAN", "program": "dft", "known_error": "In our tests on 21 metals, its reflectance near 633 nm missed the measured one by 4 percentage points in the median, but by 19 to 28 in copper, TiN and AuAl₂, and in an earlier test by 38 in VN."}, "notes": ["The spectrum is that of independent particles, without local fields or spin–orbit coupling. The free electrons' damping isn't calculated, but taken as 0.1 eV. The transitions between bands are smeared by 0.1 eV, and their lifetimes, which would smooth peaks and dips, are left out.", "A reflectance is a flat surface's at normal incidence, and the colour is that of its mirror reflection in daylight. They and ε are means over polarisations. The film is free-standing and has that mean ε, and the sunlight is AM1.5G. The sphere is far smaller than the wavelength, and a value for a range is a mean over photon energy.", "The lowest plasmon is taken as the first energy at which ε₁ rises through zero with an ε₂ under 2, or under 5 if that zero is sharp. The strongest peak of energy loss can lie far higher. Over 8 eV ε₁ often grazes zero, so the plasmon can be many eV wide, and another zero could have counted. Its energy hasn't been tested against measurement.", "The remaining notes are on the crystal's structure and ground state.", "A real form can lie above another if it is made at high pressure or temperature. DFT can also misrank two forms, as r²SCAN puts rutile above anatase, and hcp Co above bcc."], "caution": "The crystal's structure or ground state is in some doubt; see the notes after the results.", "values": {"unscreened_plasma_energy_of_free_electrons_eV": 5.4, "least_unscreened_plasma_energy_over_polarisations_eV": 4.33, "polarisation_of_plasmon_and_onset": "across c", "lowest_plasmon_eV": 19.93, "interband_onset_eV": null, "reflectance_percent": {"450 nm": 37, "550 nm": 47, "633 nm": 50, "650 nm": 50}, "permittivity_at_633_nm": {"ε1": -1.1, "ε2": 14}, "interband_ε2": {"0.5 eV": 28, "0.75 eV": 17, "1 eV": 21, "1.25 eV": 25, "1.5 eV": 19, "2 eV": 14, "3 eV": 9.2, "5 eV": 12}, "plasmonic_quality_−ε1/ε2_at_633_nm": 0.08, "colour_CIELAB": {"L*": 74, "a*": -2, "b*": 10, "C*": 10}, "sunlight_absorbed_by_an_opaque_piece_percent": 43, "daylight_through_a_10_nm_film_percent": 34, "width_of_hyperbolic_range_eV": 0.15, "absorption_of_a_small_sphere_in_water_um2_per_um3": {"400 to 700 nm": 20, "700 to 1350 nm": 6.6}, "mean_interband_ε2_from_800_to_2500_nm": 21}, "structure": {"cell": {"a": 3.979, "c": 5.034}, "sites": [["Ni", "2a", 0, 0, 0], ["Ni", "2c", "1/3", "2/3", 0.25], ["Ge", "2d", "1/3", "2/3", 0.75]], "relaxed_in": "r²SCAN", "starting_structure": "a calculated one from the Materials Project"}, "ground_state": {"method": "r²SCAN", "program": "dft", "energy_above_hull_meV_per_atom": 33, "magnetic_order": "none"}, "notes_on_the_results": {"notes": ["The free electrons' plasma energy is 5.40 eV (5.9 across c and 4.3 along c). The plasmon is given for light polarised across c, where the crystal conducts best. That polarisation's ε₁ first rises through zero at 2.62 eV, but with an ε₂ of 8.8 that is too damped to count as a plasmon. The lowest zero that is sharp, or has little loss, is the plasmon at 19.93 eV.", "Up to 8 eV, the mean ε₂ of the transitions between bands has local peaks of 26 at 1.2 eV and 14 at 5.2 eV. For light polarised across c, the ε₂ of the transitions between bands is already over 1 at 0.3 eV, the lowest energy that is looked at, so no onset is given. A clear window, in which it stays under 1 just above the plasmon, is looked for only where the plasmon lies under 5 eV.", "At 633 nm, by axis, ε is −1.8 + 13i across c and 0.37 + 16i along c.", "The absorption of a small sphere of it in water has no strong, clear peak between 0.5 and 5 eV. The sphere's plasmon needs ε₁ near −3.5 and a small ε₂.", "From 0.83 eV to 0.98 eV the crystal is hyperbolic: ε₁ is negative for one polarisation and positive for another, and in both larger in size than ε₂. The loss matters least at 0.90 eV, where ε is −35 + 23i across c and 23 + 17i along c. Its lower end is set by the positive ε₁, where ε is 12 + 12i along c. Its upper end is set by the positive ε₁, where ε is 30 + 30i along c.", "The remaining notes are on the crystal's structure and ground state.", "Another structure of this formula, one from the Materials Project in space group Pnma, lies 30 meV per atom below the crystal."]}, "run_times": {"this_property": ["r²SCAN single point with independent-particle optics (6 atoms, 1,089 k-points, 44 empty bands): 9.6 min on 4 vCPUs (AMD EPYC)."]}}